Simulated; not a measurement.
{"formula": "AgBiNiTe3", "space_group": "Pnma", "property": "electric field gradients and quadrupole couplings", "method": {"name": "r²SCAN+rVV10", "program": "our DFT code", "known_error": "In our tests on 74 crystals, 83 quadrupole couplings of various elements lay typically 10% from the measured ones, and within 25% four times in five, though small ones can be far off."}, "notes": ["The gradients are for atoms at rest. Vzz is the tensor's principal value of largest size. A coupling is the size of eQVzz/h, for the isotope's tabulated quadrupole moment Q (Stone, IAEA, INDC(NDS)-0833, 2021, and for Bi arXiv:2503.19488). A site's number counts its element's sites in the structure's order. The gradients are calculated with harder PAW data than usual, which can change the gradients at elements other than Bi by about a tenth.", "Spin–orbit coupling is left out, which can move the gradients at and beside Bi and Te. In our tests it moved some heavy elements' by next to nothing, and Bi's in Bi₂Se₃ by over half.", "The gradient at Ni is less sure than the known error says. In our repeats of gradients over 0.3 × 10²¹ V/m² that passed our other checks, our DFT code's and VASP's sizes differed by over a quarter at 17 of 48 sites of Ni and 12 of 44 of Ir, against 4% of all others.", "The remaining notes are on the crystal's structure and ground state.", "r²SCAN+rVV10 puts Cu's and Ag's filled d levels too high, so such a compound's gap is typically 0.6 to 1.1 eV too narrow, and can close."], "caution": "Some of these results are doubtful; see the notes after them.", "structure": {"cell": {"a": 14.305, "b": 8.217, "c": 5.283}, "sites": [["Ag", "4c", 0.2355, 0.25, 0.4906], ["Bi", "4c", 0.4236, 0.25, 0.1673], ["Ni", "4a", 0, 0, 0], ["Te", "4c", 0.0606, 0.25, 0.77], ["Te", "8d", 0.15, 0.5157, 0.2427]], "relaxed_in": "r²SCAN+rVV10", "starting_structure": "a calculated one from the Open Quantum Materials Database"}, "values": {"sites": {"Ag": {"Vzz_1e21_V_per_m2": 6.88, "asymmetry": 0.05}, "Bi": {"Vzz_1e21_V_per_m2": 13.6, "asymmetry": 0.86, "Vzz_axis": "at 49° to its shortest bond (to Ni)", "isotope": "209Bi", "quadrupole_coupling_size_MHz": 138, "highest_NQR_line_MHz": 21.6}, "Ni": {"Vzz_1e21_V_per_m2": -3.28, "asymmetry": 0.74, "isotope": "61Ni", "quadrupole_coupling_size_MHz": 12.8, "highest_NQR_line_MHz": 6.98}, "Te1": {"Vzz_1e21_V_per_m2": 11.0, "asymmetry": 0.2}, "Te2": {"Vzz_1e21_V_per_m2": 4.21, "asymmetry": 0.56}}}, "ground_state": {"method": "r²SCAN+rVV10", "program": "our DFT code", "energy_above_hull_meV_per_atom": 84, "magnetic_order": "none"}, "notes_on_the_results": {"notes": ["By Löwdin's projections, Bi's p orbital along the axis of Vzz holds 0.92 electrons, and the two across it 1.00 each on average. These counts move charge from anions to cations, so they compare only between sites with like neighbours, and to about 0.03 electron. In our tests an imbalance of under 0.2 electron followed the gradient poorly.", "At Ag, Ni, Te1 and Te2, a coarser mesh of k-points may change the gradient by up to a quarter, or by 0.04 × 10²¹ V/m² where it is small.", "Where the asymmetry is near 1, Vzz's sign and axis say little.", "The remaining notes are on the crystal's structure and ground state.", "The crystal's relaxation began in space group P2_12_12_1 with 24 atoms in the primitive cell, and ended within 0.03 Å of the higher symmetry of space group Pnma.", "Spin–orbit coupling takes the ground state's density of states at the Fermi level from 0.22 to 0.29 per eV per atom."]}, "run_times": {"this_property": ["Our DFT code, r²SCAN+rVV10 single point with electric field gradients, 2 runs (24 atoms, 800 eV cutoff): 4.8 min (144 k-points) and 9.7 min (288 k-points) on 16 vCPUs (Intel Xeon).", "Our DFT code, r²SCAN+rVV10 single point (24 atoms, 144 k-points): 2.2 min on 16 vCPUs (Intel Xeon).", "Together these used 4.4 vCPU-hours."]}}